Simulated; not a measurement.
{"reaction": "[Hf(OH)₄(H₂O)₂] + C₃H₇NO₂ ⇌ [Hf(C₃H₆NO₂)(OH)₃(H₂O)] + 2 H₂O", "what": "Exchange of hydroxide, oxide or water for C₃H₇NO₂, to give Hf(IV) with 1 × L-alaninate, at a net charge of 0", "ligand": {"name": "L-alaninate", "as_a_neutral_molecule": "C₃H₇NO₂", "SMILES_without_its_movable_protons,_and_with_its_donors_numbered": "[NH2:1][C@@H](C)C([O-:2])=[O:3]"}, "about": "An equilibrium in water at 25 °C and infinite dilution, of the sort that decides what wet etches, cleans and polishes dissolve and keep in solution. A complex here has one central atom, and is given in its lowest form found, with whatever number of bound waters that has. Ions and ligands are crossed to fill series, so many of these species would really precipitate, polymerise or react further, or form too slowly to be seen, and none of that is considered.", "series": ["Exchange of hydroxide, oxide or water for C₃H₇NO₂, to give M(IV) with 1 × L-alaninate, at a net charge of 0", "Exchange of hydroxide, oxide or water for L, with a charge of 0, to give Hf(IV) with 1 × L, at a net charge of 0", "Exchange of hydroxide, oxide or water for C₃H₇NO₂, to give Hf(IV) with n × L-alaninate, at a net charge of 0", "Exchange of hydroxide, oxide or water for C₃H₇NO₂, to give Hf(IV) with 1 × L-alaninate, at a net charge of q"], "method": {"solvent": "There are two models of the water, both inside a continuum. The fuller one gives each solute 12 explicit outer waters, beyond any that are bound to its centre. The other has no outer waters. The continuum has no hydrogen bonds, and hydrates small or highly charged ions too weakly, so without outer waters a reaction that neutralises charge is often too favourable by many powers of ten.", "structures": "The learned potential OrbMol-v2, with a cheap continuum and corrections from DFT, searched the number of bound waters, the donors, the protons' places, the shape and the conformation. The lowest forms were then relaxed in B3LYP-D4 by PySCF, in C-PCM water with SMD's radii, with def2-SVP on H to F, def2-TZVP on heavier atoms (less the main groups' f functions), and diffuse functions on N, chalcogens and halogens. They were ranked by their free energy in ωB97M-V, the main method, less 8 kJ/mol for each bound water, which is our estimate of its gain from outer waters. The lowest was given outer waters, as were any close second and any likely form with one or two more bound waters, which may last only among outer ones. The lowest of those was then taken, by that method and the potential's vibrations, or by DFT's own where those were in doubt. It's used in every method. The model with no outer waters uses the form from which that cluster was begun, which needn't be its own lowest. Except under its clusters, a species is described below as it is with no outer waters.", "outer_waters": "The learned potential searched about 250 arrangements of the outer waters on that form, and B3LYP-D4 relaxed the whole of the likeliest cluster in which the solute keeps its protons and ligands. Its vibrations are from one-sided differences of DFT's forces, less the potential's estimate of their anharmonic error. A solute X has the chemical potential of X(H₂O)₁₂, less that of (H₂O)₁₂ at a twelfth of the liquid's concentration. One minimum so stands for the liquid's many arrangements. Bound waters may come off as it relaxes, which leaves more than 12 outer ones, and those further ones are subtracted at water's own chemical potential. The solute's conformation isn't searched again among the waters, so it may keep an inner hydrogen bond that they would really open. A free ligand, or an ion with only water's ligands, usually has the mean of two or three independent searches. Any CCSD(T) value with outer waters is ωB97M-V's, plus what CCSD(T) changes in the reaction without them, in which each proton is for this counted as H₃O⁺ less H₂O. There is none if a species has another form among the waters.", "free_energies": "All methods share the terms for nuclear motion: a rigid rotor with B3LYP-D4's unscaled harmonic vibrations, from differences of its forces, with Grimme's free-rotor entropy for modes under about 100 cm⁻¹. Small imaginary wavenumbers, which waters' nearly free turns often give, count as real. The terms include the spin's multiplicity and the symmetry number, which for a complex and its clusters is that of its donors on the nearest ideal polyhedron, halved if it's chiral and its ligand isn't. A linear complex has the whole molecule's, if that is larger. Other forms, conformers and orbital degeneracy aren't counted. Solutes are at 1 mol/L, and water is the pure liquid.", "stand_ins": "So it searched again, with a closed-shell element standing in for the centre, for the outer waters of [Hf(OH)₄(H₂O)₂], and for the outer waters of [Hf(C₃H₆NO₂)(OH)₃(H₂O)]. DFT relaxed both results with the real element, and the second was taken if it was clearly lower or a new form.", "energies": "Final energies are single points by PySCF, in the def2-TZVPD basis with density fitting, in SMD's continuum of water at 25 °C, with SMD18's radii for Br and I and at least 2 Å for each metal. Elements past Kr have def2's scalar-relativistic core potentials, and there is no other relativity, no spin–orbit coupling and no counterpoise correction. The second continuum is C-PCM, with 1.2 times the van der Waals radii (1.32 Å for H, and at least 2.4 Å for metals) and no surface tensions. The values in a vacuum are on the same structures. There most ions with two or more negative charges don't bind their last electrons, which only the basis holds in. CCSD(T) is a composite estimate of its basis limit in a vacuum, with ωB97M-V's solvation energy added: Hartree–Fock in quadruple zeta, MP2's correlation extrapolated from triple and quadruple zeta (both by PySCF), and Psi4's DLPNO-CCSD(T) less its local MP2 in triple zeta, with its normal cut-offs, but for a tight one on pairs and looser ones on triples. The bases are jun-cc-pV(n+d)Z for H, B to F and Al to Cl, cc-pwCVnZ for the d block, and aug-cc-pwCVnZ less its highest diffuse shell for the heavier p block, with core potentials from Cu on. The d block's outer cores and the heavier p block's d shells are correlated, and other cores are frozen. On 14 small reactions of ours, the local approximation was 0.014 eV (0.6% of their mean size) from canonical CCSD(T) on average, and at most 0.04 eV (3%), and bound every complex a little too weakly.", "water": "With outer waters, a water molecule's chemical potential is the step from (H₂O)₁₂ to (H₂O)₁₃, by the means of about 16 searches of each. Without them, it's that of one molecule in the continuum, at 55.34 mol/L.", "properties": "Charges, spins and Wiberg's bond orders are of ωB97M-V's orbitals in SMD, in intrinsic atomic orbitals that are built on the free atoms' Hartree–Fock orbitals. The frontier levels are that calculation's too, where the lowest empty one is often a diffuse state, and the dipole is about the centre of mass.", "tests": "Of 464 species that were searched again with twice the starts, 13 came out over 14 kJ/mol lower with outer waters, which is 2.5 powers of ten in a constant, and 13 as much higher. The largest fall was 25 kJ/mol. Of 925 searches of outer waters on ions that had several, 1 ended over 25 kJ/mol above their middle one, or the lower of two. Such a stray is left out, but wouldn't be noticed in a complex with a ligand, which nearly always has only one. In 189 reactions with no outer waters, ωB97M-V/def2-QZVPPD was 2.9 kJ/mol from the main method on average (4.2% of their free energies' mean size). In 189 reactions with no outer waters, ωB97M-V by Psi4 was 0.9 kJ/mol from the main method on average (1.3% of their free energies' mean size).", "runs": "The runs below include those on rival forms, whose warnings needn't apply to the forms that are used."}, "results": [{"model": "with 12 outer waters", "equation": "[Hf(OH)₄(H₂O)₂] + C₃H₇NO₂ ⇌ [Hf(C₃H₆NO₂)(OH)₃(H₂O)] + 2 H₂O", "known_error": "We found too few measured constants of this sort to check it. As a rough guide, this is the check of our binding constants. Against 553 binding constants that were measured, or follow from measured constants, ωB97M-V's values with 12 outer waters were 2.5 powers of ten off on average (50% of their mean size), with a mean error of +1.8.", "scatter": "Independent searches of one solute's outer waters scatter by about 6 kJ/mol, which here is a standard deviation of about 1.3 in the value.", "log₁₀ K of exchange": {"ωB97M-V": 1.4, "PBE0-D3(BJ)": 2.8, "r²SCAN-D4": 0.2, "CCSD(T)": 1.9}, "agreement": "The 4 methods agree in sign, and span 2.6, or 186% of ωB97M-V's value. They share the structures and the model of the water, whose errors aren't in that spread."}, {"model": "with no outer waters", "equation": "[Hf(OH)₄(H₂O)₂] + C₃H₇NO₂ ⇌ [Hf(C₃H₆NO₂)(OH)₃(H₂O)] + 2 H₂O", "known_error": "We found too few measured constants of this sort to check it. As a rough guide, this is the check of our binding constants. Against 553 binding constants that were measured, or follow from measured constants, ωB97M-V's values with no outer waters were 9.3 powers of ten off on average (185% of their mean size), with a mean error of +9.3.", "log₁₀ K of exchange": {"ωB97M-V": 7.0, "PBE0-D3(BJ)": 7.2, "r²SCAN-D4": 5.5, "LC-ωPBE-D3(BJ)": 7.8, "CCSD(T)": 7.5}, "agreement": "The 5 methods agree in sign, and span 2.3, or 33% of ωB97M-V's value. They share the structures and the model of the water, whose errors aren't in that spread.", "in_another_continuum": {"ωB97M-V in C-PCM": 9.9}}], "free_energy's_parts_kJ_per_mol": {"ωB97M-V energy in a vacuum": -185.5, "ωB97M-V SMD solvation": 158.4, "B3LYP-D4 nuclear motion, with spin and symmetry": -12.6, "total with no outer waters": -39.7, "ωB97M-V change to the model with outer waters": 31.9, "total with 12 outer waters": -7.8}, "species": [{"species": "[Hf(OH)₄(H₂O)₂]", "spin": "singlet", "coordination_number": 6, "shape": "distorted octahedral", "opposite_each_other": ["H₂O and OH", "H₂O and OH", "OH and OH"], "bonds_to_the_centre": [{"donor": "OH", "B3LYP-D4_lengths_Å": [2.021, 2.024, 2.038, 2.04], "ωB97M-V_bond_orders": [0.82, 0.81, 0.76, 0.76]}, {"donor": "H₂O", "B3LYP-D4_lengths_Å": [2.356, 2.368], "ωB97M-V_bond_orders": [0.29, 0.28]}], "ωB97M-V_charges_e": {"Hf": 1.69, "H₂O, on average": 0.17, "OH, on average": -0.51}, "most_positive_proton": {"on": "O", "ωB97M-V_charge_e": 0.435, "B3LYP-D4_bond_length_Å": 0.971}, "ωB97M-V_levels_eV": {"highest filled": -10.552, "lowest empty": 0.599}, "ωB97M-V_dipole_D": 15.72, "ωB97M-V_SMD_solvation_energy_kJ_per_mol": -217.2, "CCSD_T1_diagnostic": 0.015, "B3LYP-D4_zero_point_energy_kJ_per_mol": 253.5, "symmetry_number": 2, "searched": {"relaxations by the learned potential": 264, "constitutions ranked by DFT": 9, "forms that DFT began to relax": 6}, "other_forms": [{"form": "[Hf(OH)₄(H₂O)]", "spin": "singlet", "shape": "trigonal bipyramidal", "donors": {"OH": 4, "H₂O": 1}, "free_energy_above_it_with_no_outer_waters_kJ_per_mol": {"ωB97M-V": 10.7, "PBE0-D3(BJ)": 4.7, "r²SCAN-D4": 11.2, "LC-ωPBE-D3(BJ)": 7.1}}], "its_clusters_with_outer_waters": [{"hydrogen_bonds_given_to_the_outer_waters": 7, "hydrogen_bonds_taken_from_them": 5, "ωB97M-V_charge_on_them_e": 0.03, "B3LYP-D4_bonds_to_the_centre_Å": {"OH": [1.998, 2.036, 2.067, 2.097], "H₂O": [2.283, 2.369]}, "ωB97M-V_chemical_potential_less_that_with_no_outer_waters_kJ_per_mol": -18.2}, {"hydrogen_bonds_given_to_the_outer_waters": 8, "hydrogen_bonds_taken_from_them": 5, "ωB97M-V_charge_on_them_e": 0.0, "B3LYP-D4_bonds_to_the_centre_Å": {"OH": [2.013, 2.021, 2.071, 2.114], "H₂O": [2.293, 2.334]}, "ωB97M-V_chemical_potential_less_that_with_no_outer_waters_kJ_per_mol": -17.4}, {"hydrogen_bonds_given_to_the_outer_waters": 6, "hydrogen_bonds_taken_from_them": 4, "ωB97M-V_charge_on_them_e": 0.13, "B3LYP-D4_bonds_to_the_centre_Å": {"OH": [2.0, 2.057, 2.061, 2.087], "H₂O": [2.28, 2.326]}, "ωB97M-V_chemical_potential_less_that_with_no_outer_waters_kJ_per_mol": -18.5}]}, {"species": "C₃H₇NO₂", "spin": "singlet", "the_ligands'_movable_protons_are_on": {"amine N": 1}, "most_positive_proton": {"on": "N", "ωB97M-V_charge_e": 0.387, "B3LYP-D4_bond_length_Å": 1.028}, "ωB97M-V_most_negative_donor's_charge_e": -0.76, "ωB97M-V_levels_eV": {"highest filled": -9.935, "lowest empty": 1.035}, "ωB97M-V_dipole_D": 15.22, "ωB97M-V_SMD_solvation_energy_kJ_per_mol": -184.0, "CCSD_T1_diagnostic": 0.0149, "B3LYP-D4_zero_point_energy_kJ_per_mol": 286.6, "symmetry_number": 1, "searched": {"relaxations by the learned potential": 352, "constitutions ranked by DFT": 4, "forms that DFT began to relax": 12}, "its_clusters_with_outer_waters": [{"hydrogen_bonds_given_to_the_outer_waters": 2, "hydrogen_bonds_taken_from_them": 5, "ωB97M-V_charge_on_them_e": -0.18, "ωB97M-V_chemical_potential_less_that_with_no_outer_waters_kJ_per_mol": -11.4}, {"hydrogen_bonds_given_to_the_outer_waters": 2, "hydrogen_bonds_taken_from_them": 4, "ωB97M-V_charge_on_them_e": -0.12, "ωB97M-V_chemical_potential_less_that_with_no_outer_waters_kJ_per_mol": -6.8}, {"hydrogen_bonds_given_to_the_outer_waters": 3, "hydrogen_bonds_taken_from_them": 5, "ωB97M-V_charge_on_them_e": -0.12, "ωB97M-V_chemical_potential_less_that_with_no_outer_waters_kJ_per_mol": -10.7}]}, {"species": "[Hf(C₃H₆NO₂)(OH)₃(H₂O)]", "spin": "singlet", "coordination_number": 6, "shape": "distorted octahedral", "opposite_each_other": ["H₂O and OH", "OH and amine N of C₃H₆NO₂", "OH and carboxyl O of C₃H₆NO₂"], "bonds_to_the_centre": [{"donor": "carboxyl O of C₃H₆NO₂", "B3LYP-D4_lengths_Å": [2.151], "ωB97M-V_bond_orders": [0.48]}, {"donor": "amine N of C₃H₆NO₂", "B3LYP-D4_lengths_Å": [2.386], "ωB97M-V_bond_orders": [0.32]}, {"donor": "OH", "B3LYP-D4_lengths_Å": [2.0, 2.002, 2.02], "ωB97M-V_bond_orders": [0.87, 0.84, 0.83]}, {"donor": "H₂O", "B3LYP-D4_lengths_Å": [2.355], "ωB97M-V_bond_orders": [0.28]}], "ωB97M-V_charges_e": {"Hf": 1.71, "C₃H₆NO₂": -0.47, "OH, on average": -0.47, "H₂O": 0.17}, "most_positive_proton": {"on": "O", "ωB97M-V_charge_e": 0.438, "B3LYP-D4_bond_length_Å": 0.971}, "ωB97M-V_levels_eV": {"highest filled": -10.208, "lowest empty": 0.664}, "ωB97M-V_dipole_D": 13.12, "ωB97M-V_SMD_solvation_energy_kJ_per_mol": -181.2, "CCSD_T1_diagnostic": 0.0151, "B3LYP-D4_zero_point_energy_kJ_per_mol": 413.0, "symmetry_number": 1, "searched": {"relaxations by the learned potential": 220, "constitutions ranked by DFT": 32, "forms that DFT began to relax": 9}, "other_forms": [{"form": "[Hf(C₃H₇NO₂)(OH)₄(H₂O)]", "spin": "singlet", "shape": "octahedral", "donors": {"carboxyl O of C₃H₇NO₂": 1, "OH": 4, "H₂O": 1}, "the_ligands'_movable_protons_are_on": {"amine N": 1}, "free_energy_above_it_with_no_outer_waters_kJ_per_mol": {"ωB97M-V": 17.1, "PBE0-D3(BJ)": 16.5, "r²SCAN-D4": 9.1, "LC-ωPBE-D3(BJ)": 19.1}}, {"form": "[Hf(C₃H₆NO₂)(OH)₃(H₂O)₂]", "spin": "singlet", "shape": "capped trigonal prismatic", "donors": {"amine N of C₃H₆NO₂": 1, "carboxyl O of C₃H₆NO₂": 1, "OH": 3, "H₂O": 2}, "free_energy_above_it_with_no_outer_waters_kJ_per_mol": {"ωB97M-V": 26.7, "PBE0-D3(BJ)": 34.2, "r²SCAN-D4": 26.1, "LC-ωPBE-D3(BJ)": 34.1}}], "B3LYP-D4_harmonic_wavenumbers_cm⁻¹": "47 51 74 95 103 118 135 136 151 172 175 192 196 205 214 238 258 275 302 318 345 368 373 379 478 506 526 540 554 576 597 606 778 863 939 1018 1035 1129 1148 1221 1296 1359 1377 1394 1442 1449 1563 1584 1664 3036 3058 3122 3142 3466 3539 3748 3826 3841 3844 3856", "B3LYP-D4_atoms_Å": "Hf 0.000 0.000 0.000; N -0.388 -0.954 2.152; C -1.759 -1.493 2.295; C -2.244 -1.537 3.739; C -2.698 -0.723 1.353; O -3.921 -0.752 1.508; O -2.116 -0.100 0.376; H 0.297 -1.680 2.376; H -0.238 -0.208 2.838; H -1.742 -2.517 1.884; H -1.555 -2.143 4.348; H -3.245 -1.986 3.801; H -2.288 -0.521 4.164; O 1.903 0.188 0.595; O -0.327 1.917 1.329; O 0.065 -1.772 -0.925; O -0.121 1.217 -1.608; H 2.319 0.154 1.465; H -1.175 2.381 1.236; H 0.361 2.600 1.273; H 0.821 -2.373 -0.980; H -0.282 2.170 -1.599", "forms_compared_with_outer_waters": {"about": "Each is from its own search, and as DFT left it. Their free energies are by ωB97M-V and the learned potential's vibrations, and are unsure by about 10 kJ/mol. ", "forms": [{"form": "[Hf(C₃H₆NO₂)(OH)₃(H₂O)]", "spin": "singlet", "shape": "octahedral", "donors": {"amine N of C₃H₆NO₂": 1, "carboxyl O of C₃H₆NO₂": 1, "OH": 3, "H₂O": 1}, "free_energy_kJ_per_mol": 0}, {"form": "[Hf(C₃H₇NO₂)(OH)₄(H₂O)]", "spin": "singlet", "shape": "octahedral", "donors": {"carboxyl O of C₃H₇NO₂": 1, "OH": 4, "H₂O": 1}, "the_ligands'_movable_protons_are_on": {"amine N": 1}, "free_energy_kJ_per_mol": 3}]}, "its_clusters_with_outer_waters": [{"hydrogen_bonds_given_to_the_outer_waters": 5, "hydrogen_bonds_taken_from_them": 5, "ωB97M-V_charge_on_them_e": -0.02, "B3LYP-D4_bonds_to_the_centre_Å": {"carboxyl O of C₃H₆NO₂": [2.156], "amine N of C₃H₆NO₂": [2.387], "OH": [2.012, 2.031, 2.038], "H₂O": [2.249]}, "ωB97M-V_chemical_potential_less_that_with_no_outer_waters_kJ_per_mol": -13.8}], "the_first_cluster's_B3LYP-D4_atoms_Å": "Hf 0.000 0.000 0.000; N 0.031 -0.664 2.293; C -1.234 -1.298 2.722; C -1.496 -1.176 4.218; C -2.373 -0.755 1.849; O -3.553 -0.828 2.218; O -2.018 -0.264 0.711; H 0.817 -1.280 2.521; H 0.184 0.194 2.831; H -1.164 -2.364 2.449; H -0.663 -1.625 4.780; H -2.422 -1.698 4.497; H -1.588 -0.118 4.511; O 2.001 0.274 0.218; O -0.367 1.996 0.969; O 0.008 -1.904 -0.648; O -0.327 0.893 -1.803; H 2.525 0.028 1.019; H -1.274 2.308 1.240; H 0.189 2.806 0.786; H 0.618 -2.292 -1.311; H -0.596 1.819 -1.878; O 1.934 -3.076 -2.339; H 2.561 -2.318 -2.220; H 1.796 -3.160 -3.294; O 3.154 2.657 -0.566; H 2.753 1.783 -0.340; H 3.085 2.737 -1.547; O 2.254 -2.873 3.012; H 1.649 -3.291 2.338; H 1.830 -3.018 3.871; O 3.352 -0.839 -1.835; H 4.306 -0.728 -1.715; H 2.914 -0.431 -1.037; O 1.172 4.120 0.505; H 0.798 4.696 -0.180; H 1.942 3.659 0.069; O 3.496 -0.505 2.390; H 3.376 0.100 3.138; H 3.064 -1.348 2.671; O -4.922 1.303 1.163; H -4.515 0.454 1.466; H -5.046 1.193 0.208; O -2.757 2.886 1.767; H -3.552 2.360 1.499; H -2.933 3.790 1.464; O 2.852 2.938 -3.315; H 3.688 2.944 -3.805; H 2.436 2.061 -3.524; O 1.675 0.501 -3.640; H 0.918 0.620 -3.012; H 2.332 -0.005 -3.114; O 0.637 -3.930 1.137; H 0.346 -3.179 0.564; H 1.216 -4.466 0.547; O 2.261 -5.256 -0.708; H 2.233 -4.507 -1.352; H 3.188 -5.317 -0.434"}], "run_times": ["a search by a learned potential (OrbMol-v2, with a cheap continuum), with single points by B3LYP-D4 in C-PCM water in PySCF, 3 runs (3 to 18 atoms): 18 to 164 s each on 8 vCPUs (AMD EPYC).", "relaxation of the likeliest forms by B3LYP-D4 in C-PCM water, in PySCF, 2 runs (18 to 28 atoms): 314 to 903 s each on 8 vCPUs (AMD EPYC).", "a search by a learned potential (OrbMol-v2, with a cheap continuum), with single points and forces by B3LYP-D4 in C-PCM water in PySCF, 2 runs (13 to 21 atoms): 142 to 214 s each on 8 vCPUs (AMD EPYC).", "relaxation of the likeliest forms by B3LYP-D4 in C-PCM water, in PySCF, 3 runs (3 to 13 atoms): 17 to 257 s each on 4 vCPUs (AMD EPYC).", "vibrations by B3LYP-D4 in C-PCM water, in PySCF, 3 runs (3 to 13 atoms): 5 to 464 s each on 4 vCPUs (AMD EPYC, Intel Xeon).", "def2-TZVPD single points in PySCF, in four functionals in SMD water, and in ωB97M-V also in C-PCM and a vacuum, 11 runs (3 to 25 atoms): 11 to 910 s each on 4 vCPUs (AMD EPYC, Intel Xeon).", "vibrations by B3LYP-D4 in C-PCM water, in PySCF, 4 runs (15 to 25 atoms): 211 to 879 s each on 16 vCPUs (AMD EPYC).", "a search for forms with more bound waters by a learned potential (OrbMol-v2, with a cheap continuum), with single points by B3LYP-D4 in C-PCM water in PySCF, 2 runs (21 to 31 atoms): 96 to 216 s each on 8 vCPUs (AMD EPYC).", "a search of outer waters by a learned potential (OrbMol-v2, with a cheap continuum), 8 runs (49 to 61 atoms): 443 to 1,324 s each on 32 vCPUs (AMD EPYC, Intel Xeon).", "relaxation with outer waters by B3LYP-D4 in C-PCM water, in PySCF, 13 runs (49 to 61 atoms): 416 to 1,146 s each on 16 vCPUs (AMD EPYC, Intel Xeon).", "a search of outer waters by a learned potential (OrbMol-v2, with a cheap continuum), with a closed-shell stand-in for the centre, 5 runs (51 to 61 atoms): 645 to 1,813 s each on 32 vCPUs (AMD EPYC, Intel Xeon).", "vibrations with outer waters by B3LYP-D4 in C-PCM water, in PySCF, 12 runs (49 to 58 atoms): 1,506 to 2,516 s each on 32 vCPUs (AMD EPYC, Intel Xeon).", "def2-TZVPD single points in PySCF, in three functionals in SMD water, 6 runs (49 to 51 atoms): 658 to 1,152 s each on 16 vCPUs (AMD EPYC, Intel Xeon).", "a search by a learned potential (OrbMol-v2, with a cheap continuum), with single points and forces by B3LYP-D4 in C-PCM water in PySCF (31 atoms): 873 s on 16 vCPUs (AMD EPYC).", "def2-TZVPD single points in PySCF, in three functionals in SMD water, 2 runs (58 to 61 atoms): 632 to 1,432 s each on 32 vCPUs (AMD EPYC)."]}